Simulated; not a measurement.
{"material": "amorphous SiO₂/largely crystalline HfO₂ with an oxide layer of Zr, at 10.9×10¹⁴ cations/cm²", "family": "thinner and thicker dipole layers between amorphous silica and largely crystalline hafnia", "design": {"dopant": "Zr", "codopant": null, "share": 50, "cations": 12}, "added_cations_1e14_per_cm2": {"Zr": 10.88}, "method": "Learned potentials made this structure. NEP89 quenched the two films, and PET-MAD relaxed them, and then, with every mass set to 25 u, melted the middle of the stack at 5000 K, held it at 3200 K for 4.5 ps, cooled it to 1400 K in 9 ps and then to 100 K, and relaxed it. r²SCAN at 500 eV (PAW, Γ point, dipole correction) then relaxed it for up to 12 steps, towards 0.12 eV/Å. Atoms tagged 0 stayed where the potentials put them, and those tagged 2 moved as one body. The undoped stacks' and crystalline oxides' values were calculated beforehand in the DFT code, with the same PAW files. A threshold shift is the vacuum step of a blank, which is the same stack with a layer of HfO₂, less this stack's. The blank's layer has as many cations as this one. What HSE06 adds to the blank is taken from a blank with eight. No cell was tested for whether bonds still join the silica to the hafnia.", "check_against_measurements": "At this dose the method failed its check. With La, Al and Y, mean shifts from the blank were 0.37 V off, where predicting no shift gives 0.29, though the three came out in the measured order. From the stack with no layer, which wasn't the check's zero, they were 0.20 V off. The measured values were interpolated or scaled from other doses, and the other elements and quantities are unchecked at this one. No measured shift was compared for Zr.", "limits": "There is no silicon channel, gate metal or fixed charge, and the layer was put at the interface by hand. The potentials have no explicit long-range electrostatics. PET-MAD's energies favour large dipoles more than r²SCAN's do, so it probably exaggerates differences between layers. The slab's free faces can set its gap. The melt's height is fixed by an assumed volume for each oxide, which the added thickness mostly repeats.", "note": "This is one small glass. Its step scatters from glass to glass by 0.6 to 1.2 V, depending on the layer, so only the mean of many is a prediction. A state's shares are as the DFT code divides it among the atoms, and another division would give other shares.", "zero_of_the_shifts": "The blank only adds HfO₂ to HfO₂, which should shift nothing, yet its vacuum step lies 0.41 ± 0.05 V from that of the stack with no layer, for an unknown cause. So the zero of these shifts is unsure by about that much, and those from the blank were mostly more negative than the measured ones. This layer's mean shift is negative from the blank and positive from the stack with no layer, so the calculation doesn't show which way it moves a threshold.", "threshold_shift_of_all_cells_V": {"mean": -0.118, "standard_error": 0.066, "cells": 128, "mean_from_the_stack_with_no_layer": 0.292}, "r2SCAN": {"vacuum_step_hafnia_less_silica_eV": -2.257, "slab_gap_eV": 3.733, "highest_filled_state_shares": {"Si": 0.03, "O": 0.95, "Hf": 0.0, "Zr": 0.02}, "lowest_empty_state_shares": {"Si": 0.0, "O": 0.38, "Hf": 0.61, "Zr": 0.0}, "threshold_shift_V": 0.57, "largest_force_left_eV_per_angstrom": 0.095, "dopants": {"Zr": {"effective_coordination_number": 5.21, "oxygen_bond_angstrom": 2.078, "share_of_its_oxygens_on_Si": 0.33, "share_of_its_oxygens_on_Hf": 0.5}}, "Si_O_Si_bridges": 40, "oxygens_on_one_Si": 16, "O_O_bonds": 0}, "structure_from_the_learned_potentials": {"cell_angstrom": [10.5, 10.5, 30.0], "elements": "Si O Si O O O O O O Si O O O O Si Si O Si O Si O O O O Si O Si Si O O Si O O Si Si Si O O O Si O Si O O O Si Si Si Si O O O O O O O O O O O Si Si O O Si O O Si O O O O Hf O O O O O O O O O O O Hf Hf Hf O Hf O O O O O Hf Hf O O Hf O Hf O O O Hf O O O O Hf Hf O O Hf O O O O Hf Hf O O Hf Hf O O Hf O O Hf O O O Hf Hf O O O Hf O Hf O Hf O O Zr Zr Zr O O O Zr O O Zr O O Zr O O O Zr O O O O O O O O O Zr O O O Zr Zr Zr Zr O", "tags": "111010101100101011100001100001100000100110101101111001101110001000011100111121222112111212221112212122221211222122212111211211122111122112212222111111111111111111111111111111111111", "positions_angstrom": [[7.261, 0.046, 11.351], [0.005, 1.159, 10.195], [4.573, 0.682, 12.428], [9.895, 1.526, 5.944], [9.286, 3.229, 11.481], [2.95, 8.216, 5.222], [7.095, 9.307, 12.375], [3.954, 6.67, 8.647], [10.272, 6.742, 13.992], [9.782, 5.249, 13.638], [7.539, 0.433, 5.175], [5.524, 9.154, 5.147], [2.775, 8.549, 9.749], [8.316, 4.594, 7.587], [9.865, 1.712, 11.605], [4.426, 3.384, 8.47], [4.548, 3.105, 10.059], [7.124, 4.969, 8.577], [2.029, 2.633, 10.155], [0.412, 2.685, 6.487], [1.203, 8.597, 7.133], [1.874, 0.763, 8.111], [1.94, 2.366, 6.07], [6.894, 6.561, 8.641], [6.706, 7.392, 10.031], [10.326, 4.081, 5.922], [7.068, 9.426, 5.617], [8.041, 10.284, 8.217], [0.317, 2.795, 8.116], [8.138, 7.736, 10.661], [3.274, 3.047, 11.075], [9.375, 7.399, 7.167], [2.1, 6.208, 6.716], [9.219, 7.242, 5.55], [4.06, 9.236, 5.876], [2.875, 1.327, 6.921], [3.208, 4.494, 11.824], [3.12, 4.274, 8.141], [8.546, 5.795, 5.225], [8.196, 7.824, 15.918], [0.346, 3.97, 16.481], [1.636, 7.568, 5.943], [4.737, 0.519, 14.08], [5.764, 4.244, 8.116], [7.593, 4.478, 10.03], [8.064, 4.261, 11.521], [8.265, 1.59, 6.052], [4.145, 8.245, 8.902], [1.503, 7.559, 10.13], [6.757, 3.963, 12.456], [8.562, 0.834, 11.855], [0.289, 7.352, 5.017], [3.415, 0.221, 5.878], [1.364, 7.22, 11.695], [5.522, 8.495, 9.723], [9.588, 9.929, 7.881], [8.843, 5.539, 12.301], [7.548, 10.285, 9.749], [0.397, 1.764, 12.831], [7.849, 1.303, 7.631], [10.303, 8.498, 7.931], [2.657, 5.803, 8.191], [1.585, 6.11, 9.348], [7.112, 9.356, 7.249], [8.732, 4.411, 6.044], [4.313, 8.902, 7.428], [8.168, 8.371, 5.016], [1.061, 1.791, 9.151], [5.907, 0.935, 11.553], [0.16, 8.218, 9.489], [4.19, 2.051, 7.567], [7.878, 3.098, 5.551], [4.189, 1.098, 19.542], [3.0, 5.814, 15.222], [4.232, 7.881, 21.078], [7.862, 2.762, 16.904], [0.707, 4.264, 24.983], [4.197, 5.191, 21.331], [4.208, 4.264, 24.984], [0.708, 9.513, 24.984], [9.46, 1.854, 22.974], [4.264, 10.458, 21.361], [4.215, 7.445, 17.712], [7.708, 9.512, 24.983], [5.75, 3.381, 17.662], [5.402, 9.175, 17.209], [5.867, 9.05, 20.896], [4.209, 9.512, 24.984], [2.544, 9.075, 20.921], [5.959, 9.83, 23.164], [5.957, 1.856, 22.974], [9.459, 9.829, 23.163], [0.625, 9.369, 21.367], [4.263, 4.755, 17.209], [8.98, 4.54, 16.82], [2.458, 8.362, 24.554], [4.205, 7.072, 24.921], [0.462, 3.189, 20.394], [9.459, 3.113, 24.556], [5.366, 2.786, 15.659], [4.209, 5.697, 23.454], [7.71, 4.263, 24.984], [7.711, 7.071, 24.924], [4.21, 1.822, 24.931], [9.37, 8.429, 21.193], [2.458, 4.581, 23.165], [5.993, 2.281, 19.464], [5.478, 5.195, 14.208], [9.459, 4.577, 23.161], [5.959, 3.112, 24.557], [9.459, 8.361, 24.555], [7.75, 9.584, 21.392], [0.708, 7.071, 24.928], [4.21, 0.45, 23.458], [2.453, 7.108, 22.97], [5.756, 4.842, 19.265], [0.709, 1.822, 24.93], [2.018, 0.72, 14.74], [8.039, 6.894, 18.821], [2.201, 4.856, 16.938], [2.46, 1.86, 22.976], [6.256, 7.451, 19.668], [9.478, 4.518, 20.739], [2.458, 3.114, 24.558], [8.927, 4.929, 18.792], [4.084, 1.991, 17.736], [2.168, 4.065, 20.826], [5.96, 4.58, 23.166], [5.959, 7.105, 22.972], [5.736, 3.697, 20.914], [8.585, 6.478, 20.809], [0.708, 5.508, 21.399], [7.669, 3.926, 21.338], [7.71, 0.447, 23.456], [0.708, 5.699, 23.454], [6.755, 4.957, 16.474], [5.498, 9.977, 19.128], [7.709, 1.821, 24.926], [0.71, 0.45, 23.457], [6.268, 0.285, 16.541], [7.711, 5.696, 23.454], [9.462, 7.105, 22.972], [5.958, 8.362, 24.554], [2.46, 9.833, 23.167], [3.596, 9.866, 16.497], [0.88, 2.525, 14.649], [3.789, 1.404, 15.759], [6.827, 3.623, 14.569], [2.294, 7.602, 19.588], [3.863, 9.765, 12.165], [3.605, 1.972, 12.232], [3.826, 9.005, 14.02], [6.003, 6.407, 11.126], [0.73, 4.501, 13.582], [1.843, 6.518, 13.532], [2.667, 10.207, 19.267], [2.583, 3.06, 15.625], [4.875, 5.507, 12.348], [9.924, 9.276, 13.253], [3.83, 7.095, 13.018], [1.487, 6.652, 17.161], [4.979, 6.153, 15.903], [7.525, 1.786, 14.254], [0.737, 9.368, 16.808], [3.745, 2.69, 20.7], [6.999, 7.872, 17.089], [8.831, 4.416, 14.675], [10.069, 1.249, 15.51], [8.771, 9.361, 15.789], [5.124, 8.114, 15.29], [9.013, 6.639, 16.766], [8.036, 0.916, 15.864], [7.728, 7.333, 14.46], [9.181, 8.383, 19.218], [2.585, 4.91, 19.097], [2.166, 8.432, 17.686], [8.594, 7.986, 12.682], [0.4, 9.852, 14.928], [4.216, 6.43, 19.597], [1.951, 8.401, 14.397]]}, "structure_after_r2SCAN": {"cell_angstrom": [10.5, 10.5, 30.0], "elements": "Si O Si O O O O O O Si O O O O Si Si O Si O Si O O O O Si O Si Si O O Si O O Si Si Si O O O Si O Si O O O Si Si Si Si O O O O O O O O O O O Si Si O O Si O O Si O O O O Hf O O O O O O O O O O O Hf Hf Hf O Hf O O O O O Hf Hf O O Hf O Hf O O O Hf O O O O Hf Hf O O Hf O O O O Hf Hf O O Hf Hf O O Hf O O Hf O O O Hf Hf O O O Hf O Hf O Hf O O Zr Zr Zr O O O Zr O O Zr O O Zr O O O Zr O O O O O O O O O Zr O O O Zr Zr Zr Zr O", "tags": "111010101100101011100001100001100000100110101101111001101110001000011100111121222112111212221112212122221211222122212111211211122111122112212222111111111111111111111111111111111111", "positions_angstrom": [[7.218, -0.079, 11.338], [-0.062, 1.052, 10.105], [4.499, 0.511, 12.362], [9.895, 1.526, 5.944], [9.225, 3.082, 11.388], [2.95, 8.216, 5.222], [7.041, 9.17, 12.351], [3.954, 6.67, 8.647], [10.22, 6.546, 13.978], [9.7, 5.074, 13.598], [7.539, 0.433, 5.175], [5.524, 9.154, 5.147], [2.731, 8.524, 9.732], [8.316, 4.594, 7.587], [9.805, 1.569, 11.519], [4.426, 3.384, 8.47], [4.491, 3.14, 10.084], [7.117, 4.976, 8.552], [1.968, 2.549, 10.165], [0.412, 2.685, 6.487], [1.203, 8.597, 7.133], [1.874, 0.763, 8.111], [1.94, 2.366, 6.07], [6.845, 6.557, 8.604], [6.658, 7.36, 10.004], [10.326, 4.081, 5.922], [7.068, 9.426, 5.617], [8.041, 10.284, 8.217], [0.317, 2.795, 8.116], [8.117, 7.664, 10.599], [3.201, 2.958, 11.082], [9.375, 7.399, 7.167], [2.1, 6.208, 6.716], [9.219, 7.242, 5.55], [4.06, 9.236, 5.876], [2.875, 1.327, 6.921], [3.082, 4.382, 11.869], [3.12, 4.274, 8.141], [8.546, 5.795, 5.225], [8.067, 7.532, 15.811], [0.226, 3.669, 16.381], [1.636, 7.568, 5.943], [4.651, 0.299, 14.006], [5.764, 4.244, 8.116], [7.562, 4.461, 9.998], [8.031, 4.135, 11.457], [8.265, 1.59, 6.052], [4.115, 8.246, 8.898], [1.465, 7.527, 10.117], [6.724, 3.812, 12.377], [8.519, 0.699, 11.855], [0.289, 7.352, 5.017], [3.415, 0.221, 5.878], [1.309, 7.128, 11.669], [5.487, 8.482, 9.736], [9.588, 9.929, 7.881], [8.808, 5.396, 12.242], [7.528, 10.225, 9.736], [0.368, 1.606, 12.714], [7.849, 1.303, 7.631], [10.303, 8.498, 7.931], [2.657, 5.803, 8.191], [1.57, 6.088, 9.332], [7.112, 9.356, 7.249], [8.732, 4.411, 6.044], [4.313, 8.902, 7.428], [8.168, 8.371, 5.016], [1.016, 1.745, 9.126], [5.843, 0.785, 11.512], [0.13, 8.199, 9.488], [4.19, 2.051, 7.567], [7.878, 3.098, 5.551], [4.003, 0.793, 19.4], [2.911, 5.56, 15.12], [4.017, 7.559, 20.934], [7.723, 2.492, 16.754], [0.486, 3.911, 24.834], [3.981, 4.877, 21.187], [3.988, 3.911, 24.834], [0.487, 9.16, 24.834], [9.239, 1.502, 22.824], [4.051, 10.141, 21.217], [4.078, 7.18, 17.58], [7.488, 9.159, 24.833], [5.607, 3.095, 17.542], [5.271, 8.918, 17.067], [5.649, 8.724, 20.757], [3.989, 9.159, 24.834], [2.333, 8.763, 20.745], [5.738, 9.477, 23.014], [5.736, 1.504, 22.824], [9.239, 9.476, 23.013], [0.412, 9.052, 21.212], [4.147, 4.519, 17.124], [8.865, 4.241, 16.711], [2.237, 8.009, 24.405], [3.984, 6.719, 24.772], [0.27, 2.858, 20.258], [9.239, 2.76, 24.406], [5.225, 2.548, 15.557], [3.988, 5.344, 23.304], [7.49, 3.91, 24.834], [7.49, 6.718, 24.774], [3.989, 1.47, 24.781], [9.154, 8.107, 21.05], [2.237, 4.229, 23.016], [5.814, 1.965, 19.352], [5.342, 4.922, 14.108], [9.239, 4.224, 23.012], [5.738, 2.759, 24.407], [9.239, 8.009, 24.405], [7.532, 9.258, 21.263], [0.488, 6.718, 24.778], [3.989, 0.097, 23.308], [2.232, 6.755, 22.82], [5.61, 4.537, 19.162], [0.489, 1.469, 24.78], [1.898, 0.482, 14.635], [7.834, 6.558, 18.695], [2.084, 4.575, 16.808], [2.24, 1.507, 22.826], [6.056, 7.138, 19.538], [9.278, 4.176, 20.603], [2.238, 2.761, 24.409], [8.748, 4.599, 18.675], [3.911, 1.733, 17.622], [1.967, 3.748, 20.68], [5.739, 4.227, 23.016], [5.739, 6.752, 22.822], [5.535, 3.38, 20.785], [8.383, 6.147, 20.672], [0.498, 5.181, 21.252], [7.465, 3.603, 21.223], [7.489, 0.094, 23.307], [0.487, 5.346, 23.304], [6.63, 4.685, 16.371], [5.308, 9.676, 19.006], [7.488, 1.468, 24.776], [0.489, 0.097, 23.307], [6.158, 0.044, 16.476], [7.49, 5.344, 23.305], [9.241, 6.752, 22.822], [5.738, 8.009, 24.404], [2.239, 9.481, 23.017], [3.48, 9.605, 16.342], [0.76, 2.291, 14.551], [3.656, 1.162, 15.644], [6.711, 3.384, 14.477], [2.104, 7.299, 19.42], [3.77, 9.609, 12.077], [3.572, 1.841, 12.188], [3.724, 8.78, 13.915], [5.983, 6.377, 11.123], [0.634, 4.301, 13.523], [1.792, 6.253, 13.422], [2.484, 9.904, 19.107], [2.474, 2.828, 15.495], [4.853, 5.324, 12.232], [9.852, 9.078, 13.144], [3.777, 6.878, 12.939], [1.345, 6.358, 17.006], [4.867, 5.907, 15.792], [7.355, 1.537, 14.154], [0.595, 9.121, 16.725], [3.535, 2.37, 20.566], [6.849, 7.58, 16.966], [8.727, 4.186, 14.571], [9.934, 0.98, 15.359], [8.646, 9.06, 15.675], [5.034, 7.876, 15.174], [8.858, 6.336, 16.669], [7.916, 0.63, 15.729], [7.613, 7.042, 14.349], [8.944, 8.07, 19.09], [2.405, 4.595, 18.958], [2.028, 8.136, 17.513], [8.51, 7.8, 12.604], [0.316, 9.585, 14.826], [4.033, 6.116, 19.441], [1.876, 8.147, 14.344]]}, "run_times": ["melt and quench of 2 cells with the learned potential PET-MAD, 64 runs (180 atoms): 3,702 to 5,894 s each on 4 vCPUs (AMD EPYC, Intel Xeon).", "r²SCAN relaxation, 128 runs (180 atoms): 91 to 1,520 s each on 16 vCPUs (AMD EPYC, Intel Xeon).", "HSE06 single point, 4 runs (180 atoms): 464 to 622 s each on 16 vCPUs (AMD EPYC)."]}